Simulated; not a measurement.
{"formula": "C12H8N2O4S2", "space_group": "C2/c", "property": "Bader charges", "method": {"name": "r²SCAN+rVV10, with Bader's analysis of the density", "program": "our DFT code", "known_error": "In our tests on over 100 crystals, our DFT code's and VASP's mean charges of an element differed by 0.01 e in the median, and by about 0.3 e at most, in perchlorates, where our DFT code's match a calculation with all the electrons."}, "notes": ["Sites are numbered by element in the order of the structure's list, and are given only where an element's atoms differ by 0.05 e or more.", "A Bader charge is not an oxidation state: in a salt it's usually smaller, and in an alloy it also counts how the atoms share the space.", "Our own script averages the atoms' charges, and gives any maximum of the density on a bond between two like atoms of a non-metal or metalloid to those atoms.", "The remaining notes are on the crystal's structure and ground state.", "In a crystal of molecules, the gap in r²SCAN+rVV10 was typically 35 to 45% narrower than by G₀W₀ in our tests."], "values": {"mean_charges_e": {"C": 0.02, "H": 0.11, "O": -0.5, "N": 0.34, "S": 0.11}, "charges_of_unlike_sites_e": {"C1": 0.01, "C2": -0.19, "C3": 0.02, "C4": 0.02, "C5": 0.24, "C6": 0.02}, "mean_basin_volumes_Å3": {"C": 10.2, "H": 5.8, "O": 16.1, "N": 7.2, "S": 24.3}}, "structure": {"cell": {"a": 6.886, "b": 14.145, "c": 12.565, "beta": 93.81}, "sites": [["C", "8f", 0.0045, 0.2261, 0.0091], ["C", "8f", 0.0348, 0.2188, 0.6014], ["C", "8f", 0.0655, 0.158, 0.4246], ["C", "8f", 0.1462, 0.144, 0.645], ["C", "8f", 0.1739, 0.0834, 0.4693], ["C", "8f", 0.2154, 0.0755, 0.5787], ["H", "8f", 0.0371, 0.1619, 0.3391], ["H", "8f", 0.0865, 0.2856, 0.0428], ["H", "8f", 0.1792, 0.1384, 0.7302], ["H", "8f", 0.2001, 0.4833, 0.3885], ["O", "8f", 0.1791, 0.4404, 0.0607], ["O", "8f", 0.2239, 0.0251, 0.3022], ["N", "8f", 0.2444, 0.0117, 0.399], ["S", "8f", 0.0747, 0.3065, 0.8224]], "relaxed_in": "r²SCAN+rVV10", "starting_structure": "a measured one from the Crystallography Open Database"}, "ground_state": {"method": "r²SCAN+rVV10", "program": "our DFT code", "energy_above_hull_meV_per_atom": 454, "magnetic_order": "none"}, "notes_on_the_results": {"notes": ["The basins leave out 3% of the cell, where the density is under 0.001 electrons per bohr³."]}, "run_times": {"this_property": ["Our DFT code, r²SCAN+rVV10 single point with Bader charges (56 atoms, 75 k-points): 20 s on 16 vCPUs (AMD EPYC)."]}}